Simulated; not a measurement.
{"material": "amorphous Nb₀.₇Ta₀.₃O₂.₅ on monolayer WS₂", "family": "amorphous insulators on monolayer channels", "design": {"channel": "WS2", "host": "Nb", "guest": "Ta", "share": 0.3, "nitrogen": 0}, "what": "one periodic stack of amorphous Nb₀.₇Ta₀.₃O₂.₅ and monolayer WS₂, with two interfaces", "formula": "Nb21Ta9W12H8O79S24", "method": "A stack is periodic, with one perfect trigonal prismatic sheet of 12 formula units between the two faces of a film of the insulator. The film was melted and quenched alone by the learned potential PET-MAD, with every mass set to 25 u, and four hydrogens on each face, which extra anions balance (two H₂O in an oxide). Restraints kept it within 21 Å, the anions apart, and each hydrogen on an anion near its face. That potential, with D3's dispersion, laid the sheet on the film and set the stack's height. Then r²SCAN+rVV10 relaxed its atoms for up to about eight steps at Γ, and r²SCAN at one other k-point lined up the sheet and the film's middle by the potentials at their atoms. The insulator's edges are medians over 6 cells of the glass alone, which PET-MAD quenched and r²SCAN relaxed. They are from PBE0 with 1/ε∞ of exact exchange, in one snapshot of PET-MAD's zero-point and 300 K vibrations. The sheet is cut from the 2H crystal, as r²SCAN+rVV10 relaxes that. Its edges are the free sheet's in HSE06, each moved as spin–orbit coupling moves r²SCAN's. The code is our DFT code, but for the crystal, the spin–orbit shifts and the glass's ε∞, which are VASP's.", "check_against_measurements": {"summary": "This method failed its check, against 20 barriers for holes by photoemission on MoS₂ and WS₂ of one or more layers. A change of insulator was 1.31 eV off (root mean square), where 0.5 was allowed and predicting no change gives 1.28. The values were 1.0 eV off, and the worst, one each of TiO₂ and ZnO, 2.5 eV. Three changes of channel on silica were 0.95 eV off, against 0.57. Six conduction edges by internal photoemission were from 0.4 eV too low to 1.4 eV too high. These figures are from before hydrogen was tethered to the anions in the melt. The channel's gap, which the barrier for electrons subtracts, is unchecked, as are the density, the permittivity and the bonds.", "properties": {}}, "caveats": ["The barriers rest on the dipoles of the film's faces, which the potential and the assumed amount of hydrogen set, and the standard errors leave that out. The potential feels no long-range field, and nothing keeps a film unpolarised. So a stack's barriers are for the film's middle, between faces whose own can differ by 2 eV. An insulator that is grown on a sheet may meet it quite differently, and its screening of the sheet's gap isn't included.", "A stack has a gap if r²SCAN gives it over 0.3 eV at its one k-point. The others are averaged in, and the mean is unsound if they are the majority.", "By our own rule, a cell is partly crystallised if its cations' strongest Bragg peak is over half a perfect crystal's. Glassy ones have 0.15 to 0.4 of it, and some lie between.", "The hybrid's gaps of these glasses can miss those of real films by about 2 eV either way. Silica's is 9.9 eV against a measured 8.9 (Afanas'ev and Stesmans, 2000).", "The quick quench leaves defects in some films, such as molecules of water, or silicon with under four anions."], "this_stack": {"electron_barrier_ev": 0.139, "hole_barrier_ev": 3.021, "r2scan_gap_at_one_k_point_ev": 1.561}, "mean_of_all_stacks": {"electron_barrier_ev": 0.046, "hole_barrier_ev": 3.114, "percent_with_a_gap": 100.0}, "partly_crystallised": false, "strongest_bragg_peak_of_the_cations": 0.379, "closest_pair_across_without_hydrogen": {"atoms": "S–O", "angstrom": 2.96}, "hydrogens_on_no_anion": 0, "oxygens_with_two_or_more_hydrogens": 1, "quench_ps": 13.8, "structure_from_learned_potential": {"lattice_angstrom": [[10.97, 0.0, 0.0], [-5.485, 9.5, 0.0], [0.0, 0.0, 27.45]], "sites_fractional": [["W", 0.1753, 0.6598, 0.0562], ["S", 0.8419, 0.327, 0.9996], ["S", 0.8403, 0.3254, 0.1128], ["W", 0.3409, 0.9923, 0.0557], ["S", 0.0086, 0.6592, 0.9995], ["S", 0.0095, 0.6606, 0.1133], ["W", 0.1745, 0.1591, 0.056], ["S", 0.8411, 0.8258, 0.9994], ["S", 0.8419, 0.8277, 0.113], ["W", 0.3413, 0.4922, 0.0566], ["S", 0.0079, 0.1599, 0.999], ["S", 0.0075, 0.1587, 0.1127], ["W", 0.5082, 0.8267, 0.0558], ["S", 0.1747, 0.4916, 0.9999], ["S", 0.1743, 0.4927, 0.1132], ["W", 0.508, 0.3267, 0.0562], ["S", 0.1747, 0.9926, 0.999], ["S", 0.1754, 0.9932, 0.1129], ["W", 0.6753, 0.6602, 0.0567], ["S", 0.3414, 0.3264, 0.9997], ["S", 0.3413, 0.3256, 0.1132], ["W", 0.8411, 0.9931, 0.0558], ["S", 0.5081, 0.6584, 0.9995], ["S", 0.5081, 0.6604, 0.1131], ["W", 0.6748, 0.1587, 0.0559], ["S", 0.341, 0.8256, 0.9989], ["S", 0.342, 0.8273, 0.1128], ["W", 0.8426, 0.4938, 0.0568], ["S", 0.5084, 0.1603, 0.9991], ["S", 0.5082, 0.1596, 0.1122], ["W", 0.0085, 0.8264, 0.0562], ["S", 0.6774, 0.4947, 0.0007], ["S", 0.6745, 0.4928, 0.1134], ["W", 0.0078, 0.3254, 0.0563], ["S", 0.6747, 0.9932, 0.9986], ["S", 0.675, 0.9931, 0.1126], ["O", 0.5803, 0.9466, 0.4764], ["O", 0.3439, 0.5875, 0.7081], ["O", 0.499, 0.8768, 0.3769], ["Nb", 0.1673, 0.4824, 0.8571], ["O", 0.2138, 0.8578, 0.6489], ["Nb", 0.7166, 0.3052, 0.3633], ["O", 0.8107, 0.2105, 0.3888], ["Nb", 0.4593, 0.6423, 0.6423], ["O", 0.8154, 0.471, 0.6385], ["O", 0.1761, 0.4886, 0.3896], ["Nb", 0.1782, 0.5776, 0.7263], ["O", 0.5461, 0.3823, 0.9096], ["O", 0.3602, 0.0123, 0.3201], ["O", 0.2167, 0.5034, 0.5277], ["O", 0.8347, 0.1557, 0.7654], ["O", 0.4828, 0.827, 0.8078], ["O", 0.6445, 0.2197, 0.3049], ["Nb", 0.7904, 0.7909, 0.7105], ["O", 0.5045, 0.1576, 0.507], ["Nb", 0.4268, 0.2017, 0.4572], ["O", 0.6841, 0.9621, 0.5685], ["O", 0.8362, 0.7985, 0.5312], ["O", 0.7335, 0.3301, 0.7309], ["O", 0.5741, 0.2244, 0.4095], ["O", 0.9272, 0.2381, 0.2154], ["Nb", 0.1075, 0.0655, 0.531], ["O", 0.2394, 0.5761, 0.801], ["O", 0.4329, 0.2869, 0.8159], ["Nb", 0.6309, 0.5626, 0.4075], ["O", 0.5992, 0.2393, 0.6414], ["O", 0.6698, 0.4612, 0.3623], ["Ta", 0.1894, 0.8343, 0.4526], ["Ta", 0.4649, 0.4253, 0.857], ["O", 0.9651, 0.048, 0.4809], ["O", 0.9894, 0.5523, 0.7683], ["O", 0.8477, 0.8242, 0.6417], ["O", 0.2092, 0.7779, 0.3891], ["O", 0.4969, 0.2957, 0.7286], ["O", 0.0131, 0.8459, 0.7235], ["O", 0.7413, 0.8335, 0.7763], ["O", 0.6143, 0.7599, 0.6884], ["O", 0.0523, 0.88, 0.4716], ["O", 0.6411, 0.7078, 0.4664], ["Nb", 0.8461, 0.8384, 0.461], ["Nb", 0.1963, 0.9318, 0.7092], ["O", 0.4707, 0.888, 0.2754], ["O", 0.9834, 0.3666, 0.5922], ["O", 0.1512, 0.939, 0.5624], ["O", 0.0611, 0.3664, 0.2904], ["Ta", 0.8805, 0.3681, 0.7828], ["O", 0.3674, 0.6649, 0.4507], ["O", 0.1145, 0.553, 0.6642], ["Nb", 0.2897, 0.2747, 0.6425], ["O", 0.0421, 0.3685, 0.7408], ["O", 0.4486, 0.9813, 0.5848], ["Nb", 0.5483, 0.2101, 0.7778], ["O", 0.8205, 0.1814, 0.659], ["O", 0.258, 0.1104, 0.6765], ["O", 0.4662, 0.0701, 0.8419], ["O", 0.7282, 0.2222, 0.5523], ["O", 0.31, 0.0247, 0.4294], ["O", 0.0503, 0.1681, 0.3811], ["O", 0.9753, 0.3603, 0.8426], ["O", 0.9073, 0.0059, 0.71], ["O", 0.3819, 0.0882, 0.2213], ["O", 0.2182, 0.8127, 0.8475], ["Ta", 0.949, 0.1866, 0.7041], ["O", 0.3002, 0.8571, 0.5072], ["Ta", 0.6448, 0.4077, 0.6827], ["Nb", 0.9277, 0.1505, 0.4225], ["O", 0.6531, 0.1167, 0.2129], ["O", 0.1183, 0.6595, 0.5727], ["O", 0.2962, 0.4625, 0.6188], ["O", 0.9111, 0.47, 0.3508], ["Ta", 0.6833, 0.9701, 0.7931], ["Ta", 0.1659, 0.5122, 0.4617], ["O", 0.7786, 0.9349, 0.4188], ["O", 0.2483, 0.7855, 0.7394], ["O", 0.1787, 0.6084, 0.8996], ["O", 0.8332, 0.6956, 0.4194], ["Nb", 0.3472, 0.8498, 0.3344], ["O", 0.3215, 0.0314, 0.7652], ["O", 0.022, 0.3207, 0.4622], ["O", 0.7059, 0.3163, 0.8201], ["O", 0.361, 0.7191, 0.6148], ["Nb", 0.5433, 0.7965, 0.4297], ["O", 0.9684, 0.0503, 0.5765], ["Ta", 0.5817, 0.0382, 0.5353], ["O", 0.1267, 0.2576, 0.6731], ["Ta", 0.0881, 0.5027, 0.334], ["O", 0.2581, 0.1863, 0.4892], ["O", 0.2452, 0.2093, 0.5814], ["O", 0.7227, 0.0204, 0.8534], ["O", 0.7344, 0.5959, 0.7114], ["O", 0.5029, 0.4054, 0.4449], ["Nb", 0.2501, 0.8488, 0.5821], ["Nb", 0.7887, 0.8697, 0.5843], ["Nb", 0.7806, 0.2955, 0.6161], ["O", 0.0827, 0.62, 0.4654], ["O", 0.5654, 0.0494, 0.7608], ["O", 0.4897, 0.4263, 0.652], ["Nb", 0.5222, 0.0721, 0.2574], ["O", 0.2036, 0.6737, 0.3024], ["Nb", 0.1588, 0.516, 0.5926], ["O", 0.2924, 0.4075, 0.8762], ["O", 0.5497, 0.6546, 0.3791], ["O", 0.5995, 0.6954, 0.5954], ["Nb", 0.3532, 0.8868, 0.8003], ["O", 0.5882, 0.5981, 0.8309], ["H", 0.3991, 0.1186, 0.1878], ["H", 0.8221, 0.1897, 0.2144], ["H", 0.9576, 0.311, 0.1912], ["H", 0.0032, 0.3074, 0.2613], ["H", 0.6449, 0.6828, 0.8107], ["H", 0.1964, 0.7367, 0.8727], ["H", 0.545, 0.0709, 0.8585], ["H", 0.5876, 0.3232, 0.9071]]}, "structure_after_r2scan": {"lattice_angstrom": [[10.97, 0.0, 0.0], [-5.485, 9.5, 0.0], [0.0, 0.0, 27.45]], "sites_fractional": [["W", 0.2055, 0.6433, 0.0557], ["S", 0.8729, 0.3106, 0.9987], ["S", 0.8713, 0.3088, 0.1128], ["W", 0.3718, 0.9763, 0.0552], ["S", 0.0382, 0.6431, 0.999], ["S", 0.0396, 0.6438, 0.1134], ["W", 0.205, 0.1426, 0.0559], ["S", 0.872, 0.8094, 0.9987], ["S", 0.8719, 0.8102, 0.113], ["W", 0.372, 0.4761, 0.0561], ["S", 0.0388, 0.1431, 0.9985], ["S", 0.0385, 0.1421, 0.1129], ["W", 0.5388, 0.81, 0.0555], ["S", 0.2056, 0.4759, 0.999], ["S", 0.2053, 0.4766, 0.1132], ["W", 0.5389, 0.3102, 0.0556], ["S", 0.2045, 0.976, 0.9984], ["S", 0.2058, 0.9761, 0.1128], ["W", 0.7056, 0.6432, 0.056], ["S", 0.3707, 0.3091, 0.999], ["S", 0.3721, 0.309, 0.1132], ["W", 0.8716, 0.9763, 0.0556], ["S", 0.5385, 0.6423, 0.9986], ["S", 0.5388, 0.6438, 0.1129], ["W", 0.7055, 0.1427, 0.0554], ["S", 0.3716, 0.8093, 0.9982], ["S", 0.3726, 0.8106, 0.1127], ["W", 0.8728, 0.4769, 0.0564], ["S", 0.5391, 0.1438, 0.9981], ["S", 0.5387, 0.1428, 0.112], ["W", 0.0385, 0.8097, 0.056], ["S", 0.7078, 0.4774, 0.9994], ["S", 0.7051, 0.4763, 0.1133], ["W", 0.0389, 0.3094, 0.0559], ["S", 0.7054, 0.9763, 0.9981], ["S", 0.7051, 0.9763, 0.1127], ["O", 0.5833, 0.9599, 0.4702], ["O", 0.3171, 0.5866, 0.7096], ["O", 0.4915, 0.8753, 0.3747], ["Nb", 0.1622, 0.5064, 0.8567], ["O", 0.201, 0.868, 0.6512], ["Nb", 0.7089, 0.3027, 0.3664], ["O", 0.7987, 0.2069, 0.3947], ["Nb", 0.4446, 0.6409, 0.6432], ["O", 0.7931, 0.4767, 0.637], ["O", 0.1792, 0.5018, 0.3889], ["Nb", 0.1529, 0.5817, 0.7243], ["O", 0.5513, 0.4193, 0.9065], ["O", 0.3524, 0.0167, 0.3212], ["O", 0.2115, 0.5062, 0.5292], ["O", 0.8178, 0.1685, 0.765], ["O", 0.4704, 0.8339, 0.8073], ["O", 0.6403, 0.2137, 0.3083], ["Nb", 0.7741, 0.7936, 0.7106], ["O", 0.4883, 0.166, 0.5107], ["Nb", 0.4209, 0.2143, 0.4589], ["O", 0.6716, 0.9569, 0.5604], ["O", 0.8275, 0.7939, 0.5319], ["O", 0.7147, 0.3366, 0.73], ["O", 0.5667, 0.2289, 0.4136], ["O", 0.9358, 0.215, 0.2215], ["Nb", 0.1068, 0.0676, 0.5321], ["O", 0.224, 0.6231, 0.8034], ["O", 0.4175, 0.2823, 0.8167], ["Nb", 0.631, 0.5687, 0.4068], ["O", 0.5759, 0.2485, 0.6383], ["O", 0.662, 0.4578, 0.3633], ["Ta", 0.1998, 0.8441, 0.4576], ["Ta", 0.4559, 0.434, 0.8522], ["O", 0.9615, 0.0437, 0.4807], ["O", 0.9661, 0.5545, 0.7646], ["O", 0.8247, 0.8244, 0.6418], ["O", 0.2165, 0.7938, 0.3942], ["O", 0.4733, 0.288, 0.7266], ["O", 0.9918, 0.8581, 0.7254], ["O", 0.7277, 0.8417, 0.7755], ["O", 0.5915, 0.7547, 0.69], ["O", 0.0522, 0.8776, 0.4761], ["O", 0.641, 0.7092, 0.4656], ["Nb", 0.8447, 0.8358, 0.4619], ["Nb", 0.1768, 0.9415, 0.7118], ["O", 0.4553, 0.8841, 0.2754], ["O", 0.9607, 0.3819, 0.5888], ["O", 0.171, 0.9558, 0.5618], ["O", 0.056, 0.3711, 0.2912], ["Ta", 0.8642, 0.3727, 0.7843], ["O", 0.3766, 0.6688, 0.4514], ["O", 0.0913, 0.5598, 0.6622], ["Nb", 0.2727, 0.2839, 0.6447], ["O", 0.0291, 0.3751, 0.7419], ["O", 0.4544, 0.9856, 0.5905], ["Nb", 0.5275, 0.2052, 0.7767], ["O", 0.8009, 0.1957, 0.6571], ["O", 0.2328, 0.1167, 0.68], ["O", 0.4494, 0.0604, 0.8391], ["O", 0.7065, 0.2136, 0.5502], ["O", 0.3027, 0.0349, 0.4335], ["O", 0.0388, 0.17, 0.38], ["O", 0.9675, 0.3856, 0.8427], ["O", 0.8703, 0.0111, 0.7065], ["O", 0.3993, 0.109, 0.2215], ["O", 0.1909, 0.8239, 0.8497], ["Ta", 0.9267, 0.1957, 0.7024], ["O", 0.3332, 0.8819, 0.5097], ["Ta", 0.6296, 0.4112, 0.6839], ["Nb", 0.9246, 0.1536, 0.4247], ["O", 0.6611, 0.1108, 0.2169], ["O", 0.119, 0.6755, 0.569], ["O", 0.2735, 0.4643, 0.6199], ["O", 0.9026, 0.4653, 0.3556], ["Ta", 0.6662, 0.9769, 0.7906], ["Ta", 0.1773, 0.5216, 0.4617], ["O", 0.7769, 0.9329, 0.4186], ["O", 0.2259, 0.7907, 0.7375], ["O", 0.1764, 0.6187, 0.9036], ["O", 0.8343, 0.6964, 0.419], ["Nb", 0.3367, 0.8528, 0.3333], ["O", 0.2991, 0.0269, 0.7676], ["O", 0.033, 0.3273, 0.4613], ["O", 0.6856, 0.3133, 0.819], ["O", 0.3425, 0.7217, 0.6163], ["Nb", 0.5504, 0.8075, 0.4263], ["O", 0.9601, 0.0468, 0.5761], ["Ta", 0.5562, 0.0298, 0.5311], ["O", 0.101, 0.2601, 0.6709], ["Ta", 0.0788, 0.5042, 0.335], ["O", 0.2477, 0.1975, 0.4909], ["O", 0.2364, 0.2154, 0.5841], ["O", 0.706, 0.0312, 0.8505], ["O", 0.7176, 0.5999, 0.7126], ["O", 0.4974, 0.4162, 0.4452], ["Nb", 0.2579, 0.857, 0.5888], ["Nb", 0.7769, 0.8728, 0.582], ["Nb", 0.7558, 0.3004, 0.6123], ["O", 0.097, 0.6316, 0.4688], ["O", 0.5484, 0.0515, 0.7553], ["O", 0.4705, 0.4406, 0.6555], ["Nb", 0.5255, 0.0743, 0.2577], ["O", 0.18, 0.6805, 0.305], ["Nb", 0.142, 0.5231, 0.5913], ["O", 0.2868, 0.4287, 0.8685], ["O", 0.5588, 0.6659, 0.3763], ["O", 0.5808, 0.7002, 0.596], ["Nb", 0.3237, 0.8712, 0.8013], ["O", 0.572, 0.5936, 0.8182], ["H", 0.423, 0.1526, 0.1896], ["H", 0.8319, 0.1739, 0.2196], ["H", 0.9717, 0.2729, 0.1928], ["H", 0.0033, 0.3004, 0.2626], ["H", 0.6303, 0.6877, 0.8034], ["H", 0.1717, 0.7537, 0.8761], ["H", 0.5286, 0.0635, 0.8563], ["H", 0.596, 0.3624, 0.9066]]}, "definitions": "The barrier for holes is the channel's valence edge less the insulator's, and that for electrons is the insulator's conduction edge less the channel's. By our own rule, the glass's valence edge passes over one filled level for every 20 anions, which in oxides usually puts it 0.2 to 0.7 eV under the highest, and with nitrogen can put it further. Its conduction edge passes over up to as many empty levels that are spread over fewer than ten atoms.", "run_times": ["r²SCAN and HSE06 on the channel in our DFT code, 2 runs (3 to 12 atoms): 22 to 28 s each on 16 vCPUs (AMD EPYC, Intel Xeon).", "melt, quench and vibrations of the glass with PET-MAD, 6 runs (105 atoms): 2,056 to 2,418 s each on 4 vCPUs (AMD EPYC).", "r²SCAN relaxation of the glass in our DFT code, 6 runs (105 atoms): 276 to 615 s each on 16 vCPUs (AMD EPYC, Intel Xeon).", "levels of the glass in our DFT code, once with HSE06 and twice with dielectric-dependent PBE0, 6 runs (105 atoms): 325 to 649 s each on 16 vCPUs (AMD EPYC, Intel Xeon).", "melt and quench of the film with PET-MAD, 16 runs (117 atoms): 843 to 2,628 s each on 4 vCPUs (AMD EPYC, Intel Xeon).", "relaxation of the sheet on the film with PET-MAD and D3, 16 runs (153 atoms): 377 to 620 s each on 4 vCPUs (AMD EPYC).", "r²SCAN+rVV10 relaxation of the stack in our DFT code, 16 runs (153 atoms): 57 to 118 s each on 16 vCPUs (AMD EPYC)."]}